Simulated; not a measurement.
{"formula": "La4Bi2SbP", "space_group": "P2/m", "property": "optical response and colour of a metal", "method": {"name": "r²SCAN+rVV10", "program": "dft", "known_error": "In our tests on 21 metals, its reflectance near 633 nm missed the measured one by 4 percentage points in the median, but by 19 to 28 in copper, TiN and AuAl₂, and in an earlier test by 38 in VN."}, "notes": ["The spectrum is that of independent particles, without local fields or spin–orbit coupling. The free electrons' damping isn't calculated, but taken as 0.1 eV. The transitions between bands are smeared by 0.1 eV, and their lifetimes, which would smooth peaks and dips, are left out.", "A reflectance is a flat surface's at normal incidence, and the colour is that of its mirror reflection in daylight. They and ε are means over polarisations. The film is free-standing and has that mean ε, and the sunlight is AM1.5G. The sphere is far smaller than the wavelength, and a value for a range is a mean over photon energy. The dip is the lowest clear local minimum from 390 to 750 nm, and its place is only rough.", "r²SCAN+rVV10 misplaces the f levels of La, so the transitions from or to them are unreliable."], "caution": "Some of these results are doubtful; see the notes after them.", "values": {"unscreened_plasma_energy_of_free_electrons_eV": null, "polarisation_of_plasmon_and_onset": "none, as they are those of the mean ε", "lowest_plasmon_eV": null, "interband_onset_eV": null, "reflectance_percent": {"450 nm": 40, "550 nm": 35, "633 nm": 32, "650 nm": 33}, "permittivity_at_633_nm": {"ε1": 8.0, "ε2": 7.7}, "dip_in_reflectance": {"wavelength_nm": 610, "reflectance_percent": 32}, "interband_ε2": {"0.5 eV": 7.4, "0.75 eV": 13, "1 eV": 12, "1.25 eV": 12, "1.5 eV": 11, "2 eV": 7.4, "3 eV": 11, "5 eV": 9.6}, "colour_CIELAB": {"L*": 66, "a*": -2, "b*": -5, "C*": 6}, "sunlight_absorbed_by_an_opaque_piece_percent": 62, "daylight_through_a_10_nm_film_percent": 42, "width_of_hyperbolic_range_eV": 0.0, "absorption_of_a_small_sphere_in_water_um2_per_um3": {"400 to 700 nm": 11, "700 to 1350 nm": 5.3}, "mean_interband_ε2_from_800_to_2500_nm": 12}, "structure": {"cell": {"a": 7.909, "b": 4.552, "c": 7.927, "beta": 109.32}, "sites": [["La", "2m", 0.2561, 0, 0.7385], ["La", "2n", 0.2651, 0.5, 0.2677], ["Bi", "1a", 0, 0, 0], ["Bi", "1e", 0.5, 0.5, 0], ["Sb", "1f", 0, 0.5, 0.5], ["P", "1g", 0.5, 0, 0.5]], "relaxed_in": "r²SCAN+rVV10", "starting_structure": "a calculated one from the Alexandria database"}, "ground_state": {"method": "r²SCAN+rVV10", "program": "dft", "energy_above_hull_meV_per_atom": 41, "magnetic_order": "none"}, "notes_on_the_results": {"notes": ["In this method it is a semimetal, whose few free carriers depend on how the Fermi level is smeared. Their plasma energy comes out about 1.1 eV (1.2 at 30° from a, 1.1 along b and 1.1 at 49° from c), which is too rough to count as a value, and the plasmon gets none either.", "Up to 8 eV, the mean ε₂ of the transitions between bands has local peaks of 13 at 0.8 eV, 12 at 2.7 eV, 12 at 3.9 eV and 9.7 at 5.2 eV. It is already over 1 at 0.3 eV, the lowest energy that is looked at, so no onset is given.", "At 633 nm, depending on the polarisation, the reflectance runs from 31 to 35%, a contrast of 4 points.", "Between 0.5 and 5 eV, a small sphere of it in water absorbs with its most prominent peak at 1.88 eV, where its cross-section for each volume is 8.6 μm² per μm³ and ε is 7.3 + 7.6i for the polarisation that absorbs most. By 5 eV that cross-section has risen further, to 45. The sphere's plasmon needs ε₁ near −3.5 and a small ε₂.", "From 4.20 eV to 4.39 eV, ε₁ is negative for one polarisation and positive for another, and that is the widest of several such stretches. But to count as hyperbolic it has to be larger in size than ε₂ in both, and no such range is 0.05 eV wide. Within that stretch it comes nearest at 4.32 eV, where ε is −0.29 + 9.5i along b and 0.72 + 9.5i nearly perpendicular to the ab plane.", "The remaining notes are on the crystal's structure and ground state.", "Spin–orbit coupling takes the ground state's density of states at the Fermi level from 0.09 to 0.14 per eV per atom."]}, "run_times": {"this_property": ["r²SCAN+rVV10 single point with independent-particle optics (8 atoms, 240 k-points, 120-point k-mesh for the optics, 168 bands, k·p interpolation between the k-points): 56 s on 16 vCPUs (AMD EPYC)."]}}